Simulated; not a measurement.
{"formula": "TlPbMnCl5", "space_group": "C2/c", "property": "magnetic ground state among collinear orders", "method": {"name": "r²SCAN+U+rVV10 (U = 1.7 eV on Mn)", "program": "dft", "known_error": "On oxides and halides with a U in our tests, it told rightly whether a magnet has a net moment or is an antiferromagnet in 158 of 184, missed measured ordered moments by 0.3 μB on average, and gave an order to 10 of 11 that really have none. Its competing phases and elements may have used any of our builds. Put on one zero, their energies agreed within 0.13 meV per atom in nine of ten, but about one magnetic run in fifty ended in another state."}, "notes": ["The moments are spins alone, and a site's is that within a sphere whose radius is about 0.4 of its atom's shortest bond.", "The values with spin–orbit coupling rest on a further run, with no atom moved and the spins started along c. All the others leave it out.", "In our tests on five chlorides and bromides, the gap in r²SCAN with a U was up to 1.5 eV too narrow.", "With spin–orbit coupling a gap in r²SCAN+U+rVV10 is usually too narrow, so it needn't be nearer the real one than the gap without."], "caution": "Some of these results are doubtful; see the notes after them.", "structure": {"cell": {"a": 8.904, "b": 12.398, "c": 9.683, "beta": 112.3}, "sites": [["Tl", "4e", 0, 0.355, 0.25], ["Pb", "4a", 0, 0, 0], ["Mn", "4e", 0, 0.6815, 0.25], ["Cl", "4e", 0, 0.111, 0.25], ["Cl", "8f", 0.1311, 0.2085, 0.63], ["Cl", "8f", 0.1707, 0.4271, 0.9521]], "relaxed_in": "r²SCAN+U+rVV10 (U = 1.7 eV on Mn)", "starting_structure": "a calculated one from the Alexandria database"}, "values": {"magnetic_order": "antiferromagnetic", "kind_of_order_is_decided_in_this_method": true, "net_moment_μB_per_formula_unit": 0.0, "site_moments_μB": {"Mn": [4.34, -4.34]}, "with_spin_orbit": {"sizes_of_spin_moments_μB": {"Mn": 4.34}}, "without_it_on_the_same_k_points": {"sizes_of_spin_moments_μB": {"Mn": 4.34}}, "list_of_orders": [{"order": "the ground state's order (spins opposed in all of the Mn–Mn pairs at 5.46 Å and all at 6.61 Å)", "energy_meV_per_magnetic_atom": -0.9}, {"order": "spins opposed in half of the Mn–Mn pairs at 5.46 Å and none at 6.61 Å", "energy_meV_per_magnetic_atom": -0.8}, {"order": "spins opposed in none of the Mn–Mn pairs at 5.46 Å and all at 6.61 Å", "energy_meV_per_magnetic_atom": -0.7}, {"order": "spins opposed in all of the Mn–Mn pairs at 5.46 Å and half at 6.61 Å", "energy_meV_per_magnetic_atom": -0.6}, {"order": "parallel spins", "energy_meV_per_magnetic_atom": 0}]}, "ground_state": {"method": "r²SCAN+U+rVV10", "program": "dft", "energy_above_hull_meV_per_atom": 96}, "notes_on_the_results": {"notes": ["By their coarse meshes of k-points, the list's energies can be several meV off.", "The lowest orders that were compared lie within 1 meV per magnetic atom of each other, so in this method the crystal would order only below about 10 K, if at all, unless other pairs of spins couple more strongly.", "Spins are opposed in all of the Mn–Mn pairs at 5.46 Å and in all at 6.61 Å. The spins form alternating (001) layers, 4.5 Å apart.", "This is the lowest state found from nine collinear starts. The list's distances and energies, per Mn, are from rougher runs with fewer k-points, on the structure relaxed from parallel spins. With the full k-points, and relaxed only where that promised a gain, this state lies 0.9 meV per Mn below parallel spins. Relaxing this order promised next to no gain, so its structure is the one to which the parallel start relaxed. The list leaves out further states, from −0.5 up."]}}